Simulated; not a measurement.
{"formula": "Sc5Al2Sb", "space_group": "I4/mcm", "property": "optical response and colour of a metal", "method": {"name": "r²SCAN", "program": "dft", "known_error": "In our tests on 21 metals, its reflectance near 633 nm missed the measured one by 4 percentage points in the median, but by 19 to 28 in copper, TiN and AuAl₂, and in an earlier test by 38 in VN."}, "notes": ["The spectrum is that of independent particles, without local fields or spin–orbit coupling. The free electrons' damping isn't calculated, but taken as 0.1 eV. The transitions between bands are smeared by 0.1 eV, and their lifetimes, which would smooth peaks and dips, are left out.", "A reflectance is a flat surface's at normal incidence, and the colour is that of its mirror reflection in daylight. They and ε are means over polarisations. The film is free-standing and has that mean ε, and the sunlight is AM1.5G. The sphere is far smaller than the wavelength, and a value for a range is a mean over photon energy.", "The lowest plasmon is taken as the first energy at which ε₁ rises through zero with an ε₂ under 2, or under 5 if that zero is sharp. The strongest peak of energy loss can lie far higher. Over 8 eV ε₁ often grazes zero, so the plasmon can be many eV wide, and another zero could have counted. Its energy hasn't been tested against measurement."], "structure": {"cell": {"a": 7.656, "c": 11.921}, "sites": [["Sc", "4c", 0, 0, 0], ["Sc", "16l", 0.1565, 0.6565, 0.1482], ["Al", "8h", 0.3617, 0.8617, 0], ["Sb", "4a", 0, 0, 0.25]], "relaxed_in": "r²SCAN", "starting_structure": "a calculated one from the Alexandria database"}, "values": {"unscreened_plasma_energy_of_free_electrons_eV": 1.96, "polarisation_of_plasmon_and_onset": "none, as they are those of the mean ε", "lowest_plasmon_eV": 14.52, "interband_onset_eV": null, "reflectance_percent": {"450 nm": 42, "550 nm": 47, "633 nm": 52, "650 nm": 53}, "permittivity_at_633_nm": {"ε1": -2.8, "ε2": 15}, "interband_ε2": {"0.5 eV": 51, "0.75 eV": 36, "1 eV": 35, "1.25 eV": 35, "1.5 eV": 24, "2 eV": 14, "3 eV": 8.8, "5 eV": 7.5}, "plasmonic_quality_−ε1/ε2_at_633_nm": 0.19, "colour_CIELAB": {"L*": 74, "a*": 3, "b*": 7, "C*": 7}, "sunlight_absorbed_by_an_opaque_piece_percent": 46, "daylight_through_a_10_nm_film_percent": 35, "width_of_hyperbolic_range_eV": 0.0, "absorption_of_a_small_sphere_in_water_um2_per_um3": {"400 to 700 nm": 21, "700 to 1350 nm": 5.6}, "mean_interband_ε2_from_800_to_2500_nm": 35}, "ground_state": {"method": "r²SCAN", "program": "dft", "energy_above_hull_meV_per_atom": 35, "magnetic_order": "none"}, "notes_on_the_results": {"notes": ["The mean ε₁ first rises through zero at 0.29 eV, but with an ε₂ of 97 that is too damped to count as a plasmon. The lowest zero that is sharp, or has little loss, is the plasmon at 14.52 eV.", "Up to 8 eV, the mean ε₂ of the transitions between bands has a local peak of 9.5 at 6.0 eV. It is already over 1 at 0.3 eV, the lowest energy that is looked at, so no onset is given. A clear window, in which it stays under 1 just above the plasmon, is looked for only where the plasmon lies under 5 eV.", "At 633 nm, depending on the polarisation, it reflects 50% across c and 57% along c, a contrast of 6 points by the unrounded values.", "The absorption of a small sphere of it in water has no strong, clear peak between 0.5 and 5 eV, but rises to 58 μm² per μm³ by 5 eV. The sphere's plasmon needs ε₁ near −3.5 and a small ε₂.", "From 2.26 eV to 3.48 eV, ε₁ is negative for one polarisation and positive for another, and that is the widest of several such stretches. But to count as hyperbolic it has to be larger in size than ε₂ in both, and no such range is 0.05 eV wide. Within that stretch it comes nearest at 2.64 eV, where ε is 2.6 + 10i across c and −2.5 + 9.9i along c."]}, "run_times": {"this_property": ["r²SCAN single point with independent-particle optics (16 atoms, 200 k-points, 100-point k-mesh for the optics, 226 bands, k·p interpolation between the k-points): 2.2 min on 4 vCPUs (AMD EPYC)."]}}